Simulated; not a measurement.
{"formula": "Ta3SiC", "space_group": "Cmcm", "property": "optical response and colour of a metal", "method": {"name": "r²SCAN", "program": "dft", "known_error": "In our tests on 21 metals, its reflectance near 633 nm missed the measured one by 4 percentage points in the median, but by 19 to 28 in copper, TiN and AuAl₂, and in an earlier test by 38 in VN."}, "notes": ["The spectrum is that of independent particles, without local fields or spin–orbit coupling. The free electrons' damping isn't calculated, but taken as 0.1 eV. The transitions between bands are smeared by 0.1 eV, and their lifetimes, which would smooth peaks and dips, are left out.", "A reflectance is a flat surface's at normal incidence, and the colour is that of its mirror reflection in daylight. They and ε are means over polarisations. The film is free-standing and has that mean ε, and the sunlight is AM1.5G. The sphere is far smaller than the wavelength, and a value for a range is a mean over photon energy.", "The lowest plasmon is taken as the first energy at which ε₁ rises through zero with an ε₂ under 2, or under 5 if that zero is sharp. The strongest peak of energy loss can lie far higher. Over 8 eV ε₁ often grazes zero, so the plasmon can be many eV wide, and another zero could have counted. Its energy hasn't been tested against measurement."], "structure": {"cell": {"a": 3.315, "b": 10.414, "c": 8.204}, "sites": [["Ta", "4c", 0, 0.0568, 0.25], ["Ta", "8f", 0, 0.3631, 0.0547], ["Si", "4c", 0, 0.7444, 0.25], ["C", "4a", 0, 0, 0]], "relaxed_in": "r²SCAN", "starting_structure": "a calculated one from the Open Quantum Materials Database"}, "values": {"unscreened_plasma_energy_of_free_electrons_eV": 3.93, "least_unscreened_plasma_energy_over_polarisations_eV": 3.23, "polarisation_of_plasmon_and_onset": "along c", "lowest_plasmon_eV": 21.51, "interband_onset_eV": null, "reflectance_percent": {"450 nm": 50, "550 nm": 50, "633 nm": 56, "650 nm": 57}, "permittivity_at_633_nm": {"ε1": 0.09, "ε2": 21}, "interband_ε2": {"0.5 eV": 50, "0.75 eV": 43, "1 eV": 39, "1.25 eV": 37, "1.5 eV": 29, "2 eV": 20, "3 eV": 16, "5 eV": 12}, "colour_CIELAB": {"L*": 77, "a*": 4, "b*": 1, "C*": 4}, "sunlight_absorbed_by_an_opaque_piece_percent": 43, "daylight_through_a_10_nm_film_percent": 24, "width_of_hyperbolic_range_eV": 0.0, "absorption_of_a_small_sphere_in_water_um2_per_um3": {"400 to 700 nm": 13, "700 to 1350 nm": 4.3}, "mean_interband_ε2_from_800_to_2500_nm": 39}, "ground_state": {"method": "r²SCAN", "program": "dft", "energy_above_hull_meV_per_atom": 12, "magnetic_order": "none"}, "notes_on_the_results": {"notes": ["The free electrons' plasma energy is 3.93 eV (3.2 along a, 3.5 along b and 4.9 along c). The plasmon is given for light polarised along c, where the crystal conducts best. That polarisation's ε₁ first rises through zero at 1.30 eV, but with an ε₂ of 28 that is too damped to count as a plasmon. The lowest zero that is sharp, or has little loss, is the plasmon at 21.51 eV.", "For light polarised along c, the ε₂ of the transitions between bands is already over 1 at 0.3 eV, the lowest energy that is looked at, so no onset is given. A clear window, in which it stays under 1 just above the plasmon, is looked for only where the plasmon lies under 5 eV.", "At 633 nm, by axis, ε is 7.8 + 23i along a, −3.7 + 20i along b and −3.9 + 20i along c. Depending on the polarisation, it reflects 52% along a, 57% along b and 57% along c, a contrast of 6 points by the unrounded values.", "The absorption of a small sphere of it in water has no strong, clear peak between 0.5 and 5 eV, but rises to 42 μm² per μm³ by 5 eV. The sphere's plasmon needs ε₁ near −3.5 and a small ε₂.", "From 4.98 eV to 6.80 eV, ε₁ is negative for one polarisation and positive for another, and that is the widest of several such stretches. But to count as hyperbolic it has to be larger in size than ε₂ in both, and no such range is 0.05 eV wide. Within that stretch it comes nearest at 5.61 eV, where ε is −1.0 + 9.2i along a, −0.44 + 9.9i along b and 1.0 + 9.0i along c."]}, "run_times": {"this_property": ["r²SCAN single point with independent-particle optics (10 atoms, 432 k-points, 75 empty bands): 22 min on 4 vCPUs (AMD EPYC)."]}}